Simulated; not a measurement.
{"reaction": "TiEt4 + H2S → TiEt3(SH) + C2H6", "what": "Exchange of Et in tetraethyltitanium with H2S, in the gas", "ligands": {"Et": "ethyl", "SH": "sulfanyl"}, "about": "Each species is calculated as one uncharged molecule in vacuum, in its lowest form found, whatever its form in a real solid, liquid or vapour. Molecules are chosen to fill series, and some have never been made.", "series": ["Exchange of Et in MEt4 with H2S, in the gas", "Exchange of X in TiX4 with H2S, in the gas", "Exchange of Et in TiEt4 with a co-reactant, in the gas"], "method": {"program": "The DFT code, in Gaussian basis sets, with all electrons and scalar relativity (X2C).", "structures": "Shapes, conformers and spins were searched with the learned potential OrbMol-v2. The lowest few of each spin were then relaxed in PBE0-D3(BJ), which also gave the harmonic vibrations. That used x2c-TZVPPall on C and H, and the energies' basis on other atoms.", "energies": "Single points on those structures, each with a search for lower electronic states, in x2c-TZVPPall (quadruple zeta from K on) with added diffuse functions, and with no counterpoise correction. Open shells are unrestricted, and so is a singlet where that lowers it. Each species has the spin that is lowest in ωB97M-V, which is the main method. ωB97M(2) is a double hybrid.", "CCSD(T)": "On restricted Hartree–Fock orbitals, in x2c-TZVPPall, plus MP2's change on going to x2c-QZVPPall with added diffuse functions. Hf to Hg instead have cc-pwCVTZ-PP and cc-pwCVQZ-PP, with core potentials. The valence is correlated, with any shells just under it, and the rest is frozen. It isn't extrapolated to a complete basis.", "thermal_terms": "An ideal gas at 1 bar, of rigid rotors with PBE0-D3(BJ)'s unscaled harmonic vibrations. The entropy of modes under about 100 cm⁻¹ is damped by Grimme's formula. Only one conformer counts, so entropies and free energies of floppy molecules are rough. All the methods share these terms, and the spin–orbit shift.", "charges_and_bond_orders": "Intrinsic charges and spin populations come from the DFT code's own form of intrinsic atomic orbitals, and bond orders are Wiberg–Mayer indices in similar orbitals.", "spin_orbit_coupling": "Only degenerate radicals' first-order lowering is counted, from their PBE0 orbitals, or for a free atom from the DFT code's built-in PBE atom."}, "check_against_measurements": "This reaction counts as unchecked, as the check had too few cases like it. On 30 measured exchange enthalpies (nearly all the mean, per ligand, of replacing all of a centre's halides, methyls or hydrides with HF or water), ωB97M-V is off by a mean of 5 kJ/mol (11%), and passes the marks that were set beforehand.", "check_of_the_search": "Of 139 random reactions that were searched again, with 2.5 times the effort and other random starts, 0 of 263 species and 2 of 32 saddles came out over 4 kJ/mol lower. The largest fall in a barrier was 41 kJ/mol (13%). The reaction enthalpies moved by a mean of 0.1 kJ/mol (0.04%). That leaves out 1 whose repeat hadn't ended.", "products_less_reactants": {"enthalpy_at_298_K_kJ_per_mol": {"ωB97M-V": -138.8, "PBE0-D3(BJ)": -144.1, "r²SCAN-D4": -147.4, "ωB97M(2)": -148.0, "CCSD(T)": -143.3}, "agreement": "The 5 values agree on its sign. They span 9 kJ/mol, or 7% of ωB97M-V's.", "its_parts_kJ_per_mol": {"ωB97M-V electronic energy": -150.0, "spin–orbit shift": 0.0, "PBE0-D3(BJ) zero-point energy": 13.3, "heating to 298 K": -2.1}, "PBE0-D3(BJ)_entropy_at_298_K_J_per_mol_K": -6, "ωB97M-V_Gibbs_energy_at_1_bar_kJ_per_mol": {"298 K": -137, "500 K": -136, "700 K": -134}, "D3(BJ)_dispersion's_part_of_PBE0's_value_kJ_per_mol": 3.8}, "barrier": {"path": "One step, in the reactant's spin, in which one molecule of the co-reactant binds to the centre, and passes a hydrogen to the leaving ligand's donor atom. No other mechanism was searched, and one may be faster. Any complex of the two reactants isn't calculated here. Where a Lewis acid meets a base such as NH3 or H2O, the barrier from their complex can be higher by 100 kJ/mol or more.", "search": "This one came from a further search with that potential, and was refined in PBE0-D3(BJ). It wasn't followed downhill in this run.", "check_against_measurements": "This kind of step is unchecked, as the check had no such case. A check on 9 measured activation energies (of β-hydride elimination from alkyls of B, Al and Ga, and of the decay of SiH4, Si2H6 and GeH4) missed its marks, as only 5 gave a saddle in PBE0. With ωB97M-V added for such saddles, 9 of the same cases give one, and ωB97M-V is off by a mean of 10 kJ/mol (6.3%), and most on Si2H6, whose saddle lies under its products. Its changes between like molecules are 83% off, and too few are clear for a verdict.", "from_the_separate_reactants_to_the_saddle_without_tunnelling": {"enthalpy_at_298_K_kJ_per_mol": {"ωB97M-V": 31.2, "PBE0-D3(BJ)": 12.1, "r²SCAN-D4": 11.4, "ωB97M(2)": 24.8, "CCSD(T)": 22.4}, "agreement": "The 5 values agree on its sign. They span 20 kJ/mol, or 64% of ωB97M-V's.", "its_parts_kJ_per_mol": {"ωB97M-V electronic energy": 30.9, "spin–orbit shift": 0.0, "PBE0-D3(BJ) zero-point energy": 6.0, "heating to 298 K": -5.7}, "PBE0-D3(BJ)_entropy_at_298_K_J_per_mol_K": -183, "ωB97M-V_Gibbs_energy_at_1_bar_kJ_per_mol": {"298 K": 86, "500 K": 122, "700 K": 157}, "D3(BJ)_dispersion's_part_of_PBE0's_value_kJ_per_mol": -19.8}, "saddle_in_PBE0-D3(BJ)": {"imaginary_wavenumber_cm⁻¹": 660, "breaking": [{"bond": "S–H", "length_Å": 1.53, "order": 0.61}, {"bond": "Ti–C", "length_Å": 2.205, "order": 0.55}], "forming": [{"bond": "C–H", "length_Å": 1.571, "order": 0.27}, {"bond": "Ti–S", "length_Å": 2.765, "order": 0.25}], "moving_hydrogen's_intrinsic_charge_e": 0.13, "centre's_intrinsic_charge_e": 1.37, "atoms_Å": "Ti 0.000 0.000 0.000; C -2.938 0.569 -0.564; C -1.793 -0.138 -1.275; H -3.911 0.145 -0.823; H -2.845 0.508 0.525; H -2.962 1.630 -0.824; H -1.920 -0.118 -2.360; H -1.765 -1.207 -1.010; C 1.721 -1.304 -2.010; C 1.865 -0.612 -0.663; H 1.358 -0.623 -2.786; H 2.670 -1.712 -2.373; H 1.019 -2.142 -1.966; H 2.257 -1.299 0.095; H 2.535 0.251 -0.712; C -0.304 -3.085 0.519; C -0.416 -1.705 1.147; H -0.962 -3.197 -0.348; H -0.568 -3.886 1.216; H 0.713 -3.285 0.174; H 0.266 -1.613 2.004; H -1.426 -1.537 1.549; C 1.392 1.802 1.914; C -0.022 1.389 1.534; H 1.892 2.311 1.088; H 1.406 2.483 2.772; H 2.009 0.940 2.187; H -0.539 0.907 2.373; H -0.626 2.252 1.231; S 0.191 2.205 -1.658; H -0.786 1.031 -1.567; H 0.843 1.608 -2.666"}}, "rates": {"method": "Transition-state theory for this one path, with no tunnelling or recrossing, for a free precursor molecule in 100 Pa of the co-reactant. It's capped where the step or its reverse would outrun the collisions of hard spheres 5 Å across. Where the two bind by over about 90 kJ/mol, most of the precursor can be held as their complex, and reacts more slowly than this. It's the forward rate alone, in the high-pressure limit, so a small molecule at a reactor's pressure can be far slower, and a surface far faster. The rates aren't checked against measurements, and an error of 10 kJ/mol changes one 8-fold at 300 °C. The methods share their entropies, whose error can be tenfold too, and isn't in the spread.", "200 °C": {"log10_of_the_rate_per_s": {"ωB97M-V": -2.9, "PBE0-D3(BJ)": -0.8, "r²SCAN-D4": -0.7, "ωB97M(2)": -2.2, "CCSD(T)": -2.0}, "spread_across_methods_in_powers_of_ten": 2.2, "in_ωB97M-V": {"set_by": "the saddle", "ΔH_kJ_per_mol": 31, "log10_of_the_prefactor_of_exp(−ΔH/RT)_per_s": 0.5}}, "300 °C": {"log10_of_the_rate_per_s": {"ωB97M-V": -2.2, "PBE0-D3(BJ)": -0.5, "r²SCAN-D4": -0.4, "ωB97M(2)": -1.6, "CCSD(T)": -1.4}, "spread_across_methods_in_powers_of_ten": 1.8, "in_ωB97M-V": {"set_by": "the saddle", "ΔH_kJ_per_mol": 32, "log10_of_the_prefactor_of_exp(−ΔH/RT)_per_s": 0.7}}, "400 °C": {"log10_of_the_rate_per_s": {"ωB97M-V": -1.7, "PBE0-D3(BJ)": -0.2, "r²SCAN-D4": -0.1, "ωB97M(2)": -1.2, "CCSD(T)": -1.0}, "spread_across_methods_in_powers_of_ten": 1.5, "in_ωB97M-V": {"set_by": "the saddle", "ΔH_kJ_per_mol": 33, "log10_of_the_prefactor_of_exp(−ΔH/RT)_per_s": 0.9}}}, "species": [{"species": "TiEt4", "name": "tetraethyltitanium", "formula": "C8H20Ti", "spin": "singlet", "starts_relaxed": {"by the learned potential": 44, "by DFT, until clearly higher": 3}, "in_PBE0-D3(BJ)": {"bonds_to_the_centre": [{"ligand": "Et", "count": 4, "distances_Å": {"Ti–C": 2.074}, "bond_order": 0.85, "relaxed_force_constant_N_per_m": 188, "ligand's_intrinsic_charge_e": -0.35}], "angles_degrees": {"C–Ti–C": [108, 109, 110, 111]}, "centre's_charge_e": {"intrinsic": 1.41, "Bader": 1.92}, "dipole_moment_D": 0.06, "highest_filled_level_eV": -6.84, "orbital_gap_eV": 5.69, "zero_point_energy_kJ_per_mol": 663.8, "entropy_at_298_K_J_per_mol_K": 551, "strongest_harmonic_infrared_bands_[cm⁻¹,km/mol]": [[528, 105], [546, 100], [3021, 166], [3077, 104], [3100, 116]], "atoms_Å": "Ti 0.000 0.000 0.000; C -2.695 0.657 1.083; C -1.793 1.038 -0.086; H -2.999 -0.392 1.031; H -2.194 0.798 2.046; H -3.613 1.253 1.118; H -1.538 2.105 -0.060; H -2.282 0.848 -1.049; C 0.884 2.092 2.019; C 1.055 0.619 1.672; H 1.508 2.400 2.864; H 1.153 2.738 1.178; H -0.150 2.327 2.284; H 0.756 -0.029 2.507; H 2.107 0.383 1.454; C 1.745 1.785 -1.702; C 1.115 0.398 -1.700; H 2.475 1.896 -0.896; H 2.267 2.009 -2.638; H 0.996 2.570 -1.566; H 0.414 0.280 -2.539; H 1.871 -0.389 -1.809; C -1.246 -2.466 -1.129; C -0.425 -2.028 0.079; H -1.478 -3.535 -1.115; H -2.202 -1.936 -1.182; H -0.719 -2.270 -2.067; H 0.526 -2.573 0.134; H -0.959 -2.224 1.018"}}, {"species": "H2S", "name": "hydrogen sulfide", "formula": "H2S", "smiles": "S", "spin": "singlet"}, {"species": "TiEt3(SH)", "name": "triethyl(sulfanyl)titanium", "formula": "C6H16STi", "spin": "singlet", "starts_relaxed": {"by the learned potential": 32, "by DFT, until clearly higher": 3}, "in_PBE0-D3(BJ)": {"bonds_to_the_centre": [{"ligand": "Et", "count": 3, "distances_Å": {"Ti–C": 2.061}, "bond_order": 0.87, "relaxed_force_constant_N_per_m": 190, "ligand's_intrinsic_charge_e": -0.32}, {"ligand": "SH", "count": 1, "distances_Å": {"Ti–S": 2.319}, "bond_order": 0.97, "relaxed_force_constant_N_per_m": 172, "ligand's_intrinsic_charge_e": -0.38}], "angles_degrees": {"C–Ti–C": [106, 107, 109], "C–Ti–S": [109, 110, 115]}, "centre's_charge_e": {"intrinsic": 1.33, "Bader": 1.9}, "dipole_moment_D": 2.01, "highest_filled_level_eV": -7.08, "orbital_gap_eV": 5.45, "zero_point_energy_kJ_per_mol": 520.8, "entropy_at_298_K_J_per_mol_K": 523, "strongest_harmonic_infrared_bands_[cm⁻¹,km/mol]": [[516, 77], [533, 88], [549, 77], [3026, 116], [3108, 68]], "atoms_Å": "Ti 0.000 0.000 0.000; C -0.602 -0.493 2.927; C -0.815 0.528 1.819; H -1.068 -0.184 3.868; H -1.028 -1.463 2.662; H 0.460 -0.649 3.136; H -1.882 0.692 1.625; H -0.380 1.503 2.077; C -1.497 2.202 -1.378; C -0.078 1.697 -1.160; H -1.525 3.096 -2.009; H -1.982 2.465 -0.435; H -2.121 1.450 -1.867; H 0.549 2.446 -0.659; H 0.412 1.446 -2.110; C 2.282 -1.921 0.735; C 1.970 -0.484 0.343; H 2.111 -2.607 -0.097; H 3.323 -2.049 1.045; H 1.660 -2.260 1.569; H 2.527 -0.174 -0.551; H 2.246 0.217 1.146; S -1.267 -1.692 -0.954; H -0.291 -2.579 -0.682"}}, {"species": "C2H6", "name": "ethane", "formula": "C2H6", "smiles": "CC", "spin": "singlet"}], "run_times": ["search over shapes, conformers and spins, with the learned potential OrbMol-v2, 4 runs (3 to 29 atoms): 12 to 400 s each on 4 vCPUs (AMD EPYC, Intel Xeon).", "PBE0-D3(BJ) relaxations and vibrations, in the DFT code (29 atoms): 149 s on 16 vCPUs (AMD EPYC).", "single points in four functionals, with PBE0's charges and bond orders, in the DFT code, 2 runs (29 to 32 atoms): 77 to 234 s each on 16 vCPUs (AMD EPYC).", "PBE0-D3(BJ) relaxations and vibrations, in the DFT code, 2 runs (3 to 8 atoms): 8 to 12 s each on 4 vCPUs (AMD EPYC).", "single points in four functionals, with PBE0's charges and bond orders, in the DFT code, 2 runs (3 to 8 atoms): 10 to 19 s each on 4 vCPUs (AMD EPYC).", "PBE0-D3(BJ) relaxations and vibrations, in the DFT code (24 atoms): 346 s on 8 vCPUs (AMD EPYC).", "single points in four functionals, with PBE0's charges and bond orders, in the DFT code (24 atoms): 230 s on 8 vCPUs (AMD EPYC).", "CCSD(T) in a triple-zeta basis, and MP2 in a quadruple-zeta one, in the DFT code, 2 runs (29 to 32 atoms): 39 to 72 s each on one H100.", "CCSD(T) in a triple-zeta basis, and MP2 in a quadruple-zeta one, in the DFT code, 2 runs (3 to 8 atoms): 7 to 8 s each on 4 vCPUs (AMD EPYC).", "CCSD(T) in a triple-zeta basis, and MP2 in a quadruple-zeta one, in the DFT code (24 atoms): 580 s on 32 vCPUs (AMD EPYC).", "search for the saddle point, with the learned potential OrbMol-v2 (32 atoms): 1,311 s on 4 vCPUs (AMD EPYC).", "PBE0-D3(BJ) saddle search and vibrations, in the DFT code (32 atoms): 177 s on 16 vCPUs (AMD EPYC)."]}